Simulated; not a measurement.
{"fragment": "Ta(CH3O)N", "formula": "TaCH3NO", "face": "ε-TaN(10-11)", "about": "Part of a network of reactions for the thermal atomic layer deposition of TaN on itself. The slab was cut from the crystal at rev-vdW-DF2's lattice (a = 5.210, c = 2.913 Å), and is 9.2 Å thick, with its lowest 58% of atoms held and N outermost. In rev-vdW-DF2 it had the lowest surface energy of 12 endings with the film's own formula, of 4 low-index faces that aren't polar, each in its smallest cell. In rev-vdW-DF2's tests of this slab with Cl, CO and an adatom, a finer k-mesh than the energies' moved an energy of adsorption by up to 0.02 eV (0.7%), a wider cell (where the site was the same) by 0.006 eV (0.3%), and more held layers by 0.03 eV (1.1%), where the percentages are of those energies' mean size. Vibrations are taken on a rigid slab, so by the reduced mass the stretch of a bond to one of its N, other than H's, can be a quarter or more too low. The film is taken to be this form of the crystal, though it may grow in another, or be amorphous.", "method": "Plane-wave PAW DFT. rev-vdW-DF2 made the structures and vibrations, from starts that learned potentials proposed, and r²SCAN+rVV10, optB88-vdW and RPBE are single points on those structures. optB88-vdW is close kin to rev-vdW-DF2, so their agreement shows little, and RPBE has no dispersion, so it binds large fragments too weakly. A star marks what is adsorbed. Each fragment is alone in its cell on a clean face, where a film that grows is crowded and rough. Energies are electronic, with no zero-point energy unless they say so. The slab is Ta48N48, with its lowest 56 atoms held, in a cell of 1.12 nm² by 27.5 Å, with a dipole correction. Its k-mesh is 2×2 shifted for structures and 3×3 shifted for energies, which are extrapolated from a Gaussian smearing of 0.2 eV. Each energy had a search for lower electronic states. rev-vdW-DF2's also tested for a magnet, and the other methods have spin only where it found one. Free molecules and solids were relaxed in rev-vdW-DF2 too, in cells and meshes of their own, and each method has one cutoff for them and the slab. Atoms count as bonded within 1.22 times the sum of their covalent radii plus 0.1 Å, and hollows of different stacking aren't told apart. Wavenumbers are with the slab held still, so by the reduced mass the stretch of a bond to one of its atoms is too low, by up to about half where that atom is much the lighter.", "search": "The learned potential PET-MAD relaxed 112 starts, which were made by docking it at random sites. It then tried 64 changes to the lowest. Another learned potential relaxed 144 more starts. DFT relaxed 5 of the proposed structures.", "known_errors": ["Against 9 binding energies of H, O and small molecules on Ru, Rh and Ir, derived from measurements, the mean absolute error was 0.33 eV (29% of the mean size) in rev-vdW-DF2, 0.49 (43%) in r²SCAN+rVV10, 0.33 (29%) in optB88-vdW and 0.29 (25%) in RPBE. In rev-vdW-DF2, all of them were too strong. RPBE's error is mostly that of NH₃ and two alkanes, which it binds too weakly or not at all. In rev-vdW-DF2, 7 differences between them of over 0.2 eV (0.61 on average) were 25% off, and 100% had the right sign. So rev-vdW-DF2 missed our pass mark (0.2 eV and 25%, with differences under 50% off and 85% right in sign). Trends between faces are barely tested. No measured case had a halogen, a precursor or a large ligand, or was on Mo or a compound.", "In all 26 whole reactions that were checked against tabulated enthalpies (of metal halides, carbonyls and RuO₄), all four methods put the way from the gaseous precursor to the film too far uphill, by a mean 1.6 to 1.9 eV a molecule (47% to 57% of the mean size). Their spread doesn't show this error, and how it's shared among the steps is unknown.", "A random 75 early fragments were searched again, about three times as hard and from another seed. In rev-vdW-DF2 that found a state over 0.1 eV lower (3% of a mean formation energy) in 6 of them, by at most 0.8 eV. The larger ones among them had had about 50 to 65 starts on PET-MAD, where later ones have 112."], "first_starts_that_became_something_else_on_PET-MAD": {"TaN* + CH3O*": 2}, "formation_energy_eV": {"reaction": "Ta(solid) + CH4(g) + H2O(g) + NH3(g) → Ta(CH3O)N* + 3 H2(g)", "rev-vdW-DF2": -1.66, "r²SCAN+rVV10": -1.64, "optB88-vdW": -1.9, "RPBE": -0.78, "range": "1.12 eV, 75% of their mean size (0.26 eV without RPBE)", "signs": "agree"}, "in_rev-vdW-DF2": {"bonded": "Ta to 2 N and 4 Ta; N to 2 Ta", "bonds_to_the_slab_Å": {"Ta1–N(s)": [1.99, 2.1], "Ta1–Ta(s)": [2.86, 3.01, 3.03, 3.5], "N7–Ta(s)": [2.09, 2.29]}, "own_bonds_Å": {"C2–H3": 1.1, "C2–H4": 1.1, "C2–H5": 1.1, "Ta1–O6": 1.89, "C2–O6": 1.41, "Ta1–N7": 1.91}, "bader_charge_e": 0.15, "bader_charges_e": {"Ta1": 2.15, "C2": 0.54, "H3": 0.02, "H4": 0.02, "H5": 0.02, "O6": -1.18, "N7": -1.42}, "work_function_eV": {"clean": 4.28, "with_it": 3.85}, "d_band_centre_of_the_bonded_atoms_when_clean_eV": 0.95, "largest_move_of_a_slab_atom_Å": 0.18, "wavenumbers_cm-1": "14 35 51 84 121 149 167 185 295 490 504 662 1134 1141 1149 1431 1441 1444 2918 2987 2994", "poses_and_their_eV_above_it_on_the_structures_mesh": [["Ta to 2 N and 4 Ta; N to 2 Ta", 0.0], ["Ta to 2 N and 4 Ta; N to 2 Ta", 0.07]], "structure_Å": "Ta1 0.00 0.00 1.06; C2 -0.61 1.45 3.92; H3 0.27 1.57 4.57; H4 -0.93 2.44 3.56; H5 -1.43 1.00 4.50; O6 -0.29 0.62 2.83; N7 1.53 -1.11 0.80; Ta(s) -1.63 0.29 -1.27; Ta(s) 0.34 2.90 -0.88; Ta(s) 0.45 -2.38 -0.77; N(s) 0.44 0.86 -0.80; Ta(s) 2.58 0.17 -0.48; N(s) -1.19 -1.30 0.16"}, "run_times": ["a search for a fragment's poses with the learned potential PET-MAD (103 atoms): 557 s on 16 vCPUs (Intel Xeon).", "relaxations with a learned potential, and not DFT (103 atoms): 38 s on one shared H100.", "rev-vdW-DF2 relaxation of a slab, 6 runs (96 to 103 atoms): 72 to 1,700 s each on 16 vCPUs (AMD EPYC, Intel Xeon).", "rev-vdW-DF2 single point on a slab, with a search for lower electronic states, 3 runs (96 to 103 atoms): 88 to 807 s each on 16 vCPUs (AMD EPYC, Intel Xeon).", "r²SCAN+rVV10 single point on a slab, with a search for lower electronic states, 2 runs (96 to 103 atoms): 280 to 615 s each on 16 vCPUs (AMD EPYC, Intel Xeon).", "optB88-vdW single point on a slab, with a search for lower electronic states, 2 runs (96 to 103 atoms): 121 to 127 s each on 16 vCPUs (AMD EPYC, Intel Xeon).", "RPBE single point on a slab, with a search for lower electronic states, 2 runs (96 to 103 atoms): 103 to 128 s each on 16 vCPUs (Intel Xeon).", "rev-vdW-DF2 force constants of an adsorbate by finite differences in the DFT code, 2 runs (103 atoms): 702 to 712 s each on 16 vCPUs (AMD EPYC, Intel Xeon)."]}